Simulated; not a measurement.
{"step": "H in the O vacancy + H on a nearby anion → the vacancy + H₂, in a cell of charge +2", "site": "a vacancy of O", "place": "2.9 Å into the amorphous InGaZn₄O₇ from interface 2, amorphous InGaZn₄O₇ over amorphous HfO₂", "stack": "amorphous HfO₂ on amorphous InGaZn₄O₇", "series": ["the reactions of one O vacancy (at O193, a vacancy of O) in a stack of amorphous HfO₂ on amorphous InGaZn₄O₇, by the reagent", "the step H in the O vacancy + H on a nearby anion → the vacancy + H₂, in a cell of charge +2, at the O vacancy of amorphous InGaZn₄O₇ in a stack of amorphous HfO₂ on amorphous InGaZn₄O₇, by its depth at interface 2, amorphous InGaZn₄O₇ over amorphous HfO₂"], "model": "The clean cell has 263 atoms and is 11.0 × 11.0 Å in the plane. It repeats 14 Å of amorphous InGaZn₄O₇ and 12 Å of amorphous HfO₂, with no vacuum. The periodic stack has 14 Å of amorphous InGaZn₄O₇ and 12 Å of amorphous HfO₂, with two abrupt interfaces and no hydrogen. Both glasses were melted and quenched together, with walls to keep their cations from mixing, on the learned potential NEP89, and then annealed on the learned potential PET-MAD, while a restraint kept the layers from polarising along the normal. This one was chosen from 10 that r²SCAN relaxed, by their energies, gaps, built-in fields and odd coordinations. r²SCAN aged it by keeping whichever of 560 local disturbances lowered it, and relaxed its atoms and its period at a fixed area. It is one model of many possible local structures.", "method": "Plane-wave PAW DFT in our DFT code, with waves that fade out about a cutoff of 510 eV and end at 561, the one k-point (¼, ¼, ¼) and 0.01 eV of Gaussian smearing. A model of springs sketched routes for this step, with its possible partners and the sides from which they meet. A learned potential followed those, and proposed 4 routes. The meta-GGA r²SCAN took a single point at each one's top, and relaxed the ends of each, with all atoms free in a fixed lattice. It ran a climbing-image nudged elastic band of five inner images on 2 of them, and the one with about the lowest top is given, with a preference for the named bonds and for low ends. The screened hybrid HSE06 then relaxed that route's ends and band again. The values in the double range-separated hybrid HISS are single points on HSE06's structures. A charge's periodic images are removed by this study's own solution of Komsa and Pasquarello's model for layered dielectrics. A band edge is the bulk's in the same functional, lined up by the potential in its layer. Every functional's start, top and end were solved with a search for lower electronic states. This is one step at one site of one model, and another mechanism can be lower. The energies have no vibrations, tunnelling or temperature.", "known_errors": "Against 10 measured activation energies of H₂'s reaction with dangling bonds and of the H's loss, with zero-point terms, HSE06 was 0.35 eV off on average (16% of their size). That missed our marks, but beat predicting no change between like cases. The others' mean misses were: HISS 0.36 eV (17%), r²SCAN 0.39 eV (18%). At the Si and Ge of a channel, its barriers counted from H₂ in the gas were on average 0.33 eV too low (21%), and its energies to free an H atom 0.48 eV too high (18%). Some of the measured barriers count from H₂ dissolved in the oxide, which could move that first error by 0.1 eV (6%) either way. Those are all in Si, SiGe, SiC or SiO₂, and no other material's, passivant's or step's energy was checked. In 162 cases drawn at random, a wider search from another seed found a top over 0.1 eV lower in r²SCAN for 11, by up to 1.05 eV (65% of its barrier). In 124 cases, VASP's r²SCAN barrier on the same structures differed by 0.01 eV on average (0.9%).", "notes": ["In r²SCAN another route's start, with the reactants placed otherwise, lies 0.18 eV under this one's, so the barrier from there is that much higher."], "conventions": "The reaction energy is the end's less the start's. Each is this route's own local minimum, with the reactants or the products side by side, and their lowest form can lie well under it. Atoms keep their numbers in the clean stack, but for added ones and the site's own H, which follow those, and z runs across the layers. Each near atom is given in one periodic image, so a bond may cross the cell's edge. An IAO charge is an atom's charge in our DFT code's intrinsic atomic orbitals. This thin cell's gap is wider than the bulk's, so it can hold a carrier on atoms that it would leave in a thick layer.", "bonds_in_HSE06": {"broken": ["Zn51–H264", "Zn61–H264", "O110–H265"], "formed": ["Zn51–O93", "Zn61–O134", "H264–H265"]}, "barrier_eV": {"HSE06": 0.83, "HISS": 0.95, "r²SCAN": 0.7}, "reverse_barrier_eV": {"HSE06": 0.09, "HISS": 0.13, "r²SCAN": 0.09}, "reaction_energy_eV": {"HSE06": 0.74, "HISS": 0.82, "r²SCAN": 0.61}, "agreement_of_the_functionals": {"spread_of_the_barrier": "0.25 eV, or 30% of HSE06's barrier", "all_give_the_reaction_energy_one_sign": true}, "paths": {"HSE06": {"distance_along_it_angstrom": [0.0, 0.35, 0.75, 1.18, 1.57, 1.98, 2.35], "uncorrected_energy_eV": [0.0, 0.02, 0.14, 0.43, 0.82, 0.75, 0.73], "lengths_angstrom": {"Ga3–H264": [2.75, 2.81, 2.86, 2.88, 2.83, 2.94, 3.08], "Zn42–H264": [3.3, 3.39, 3.53, 3.71, 3.81, 3.82, 3.87], "Zn51–O93": [2.6, 2.55, 2.5, 2.4, 2.32, 2.24, 2.22], "Zn51–H264": [1.64, 1.65, 1.64, 1.65, 1.79, 1.91, 1.99], "Zn61–O134": [3.3, 3.19, 2.91, 2.66, 2.6, 2.43, 2.27], "Zn61–H264": [1.79, 1.81, 2.04, 2.43, 2.54, 2.51, 2.52], "O110–H265": [0.97, 0.97, 0.98, 1.04, 1.46, 1.84, 2.02], "H264–H265": [1.82, 1.75, 1.59, 1.26, 0.88, 0.78, 0.77]}}, "r²SCAN": {"distance_along_it_angstrom": [0.0, 0.45, 0.86, 1.28, 1.67, 2.02, 2.4], "uncorrected_energy_eV": [0.0, 0.03, 0.17, 0.39, 0.69, 0.64, 0.61], "lengths_angstrom": {"Ga3–H264": [2.75, 2.83, 2.85, 2.88, 2.84, 2.92, 3.07], "Zn42–H264": [3.31, 3.39, 3.5, 3.67, 3.78, 3.78, 3.82], "Zn51–O93": [2.57, 2.54, 2.5, 2.41, 2.32, 2.25, 2.2], "Zn51–H264": [1.63, 1.64, 1.62, 1.62, 1.76, 1.88, 1.96], "Zn61–O134": [3.29, 3.09, 2.74, 2.48, 2.42, 2.33, 2.24], "Zn61–H264": [1.77, 1.82, 2.12, 2.51, 2.61, 2.56, 2.51], "O110–H265": [0.98, 0.98, 0.99, 1.05, 1.45, 1.79, 2.03], "H264–H265": [1.83, 1.74, 1.57, 1.27, 0.88, 0.79, 0.77]}}}, "hydrogen's_vibrations_in_r²SCAN": {"moving_atoms_with_all_others_held": ["H264", "H265"], "harmonic_modes_per_cm": {"start": [500, 682, 926, 1024, 1586, 3444], "top": ["100i", 427, 816, 1176, 1296, 2328], "end": [294, 394, 532, 637, 802, 3904]}, "zero_point_energy_to_add_eV": {"barrier": {"H": -0.131, "D": -0.093}, "reverse_barrier": {"H": -0.032, "D": -0.023}, "reaction_energy": {"H": -0.099, "D": -0.07}}}, "rates": {"about": "Estimates as (kT/h) exp(−barrier/kT), with any zero-point term above, and with no entropy or tunnelling. They are for atoms that already lie as at that end, so the supply of a reactant isn't in them. A barrier under 0.15 eV has none, nor has a path with no top between its ends, or an end that is held or that lies over a dip. The isotope ratio is from the harmonic partition functions of the modes above. An error of 0.1 eV is a factor of 18 at 125 °C, and of 6 at 400 °C.", "forward at 125 °C": {"log10_per_second": {"HSE06": 4.1, "HISS": 2.6, "r²SCAN": 5.7}, "spread_in_decades": 3.1, "rate_over_that_with_D_for_every_moving_H": 3.3}, "forward at 400 °C": {"log10_per_second": {"HSE06": 7.9, "HISS": 7.0, "r²SCAN": 8.9}, "spread_in_decades": 1.9, "rate_over_that_with_D_for_every_moving_H": 2.2}}, "electrons_in_HSE06": {"gap of amorphous InGaZn₄O₇, eV": 2.47, "start": {"iao_charges": {"H264": -0.56, "H265": 0.38, "Zn51": 1.43, "Ga3": 1.02, "Zn61": 1.46, "Zn42": 1.48, "O110": -0.9}}, "top": {"iao_charges": {"H264": -0.28, "H265": 0.18, "Zn51": 1.48, "Ga3": 1.02, "Zn61": 1.47, "Zn42": 1.48, "O110": -1.04}}, "end": {"iao_charges": {"H264": -0.08, "H265": 0.06, "Zn51": 1.5, "Ga3": 1.01, "Zn61": 1.48, "Zn42": 1.48, "O110": -1.11}}}, "ends_in_HSE06": {"start": [{"atom": "H264", "bonds_angstrom": {"Zn51": 1.641, "Zn61": 1.792}, "bond_angles_degrees": [124.3]}, {"atom": "H265", "bonds_angstrom": {"O110": 0.972}}, {"atom": "Zn51", "bonds_angstrom": {"H264": 1.641, "O197": 2.002, "O226": 2.053, "O252": 2.1}, "bond_angles_degrees": [83.5, 89.1, 90.2, 111.2, 119.2, 147.7]}, {"atom": "Ga3", "bonds_angstrom": {"O130": 1.84, "O67": 1.85, "O204": 1.882, "O110": 1.923}, "bond_angles_degrees": [101.9, 107.8, 108.7, 111.7, 112.6, 113.8]}, {"atom": "Zn61", "bonds_angstrom": {"H264": 1.792, "O90": 1.946, "O259": 1.975, "O130": 2.005}, "bond_angles_degrees": [89.3, 103.6, 103.6, 114.7, 118.7, 123.5]}, {"atom": "Zn42", "bonds_angstrom": {"O198": 1.841, "O259": 1.973, "O188": 2.067, "O253": 2.132}, "bond_angles_degrees": [77.8, 78.3, 86.5, 109.0, 111.5, 163.0]}, {"atom": "O110", "bonds_angstrom": {"H265": 0.972, "Ga3": 1.923, "Zn43": 2.207, "Zn25": 2.22}, "bond_angles_degrees": [100.2, 100.4, 100.9, 107.1, 122.1, 123.2]}], "end": [{"atom": "H264", "bonds_angstrom": {"H265": 0.769}}, {"atom": "H265", "bonds_angstrom": {"H264": 0.769}}, {"atom": "Zn51", "bonds_angstrom": {"O197": 1.999, "O226": 2.039, "O252": 2.116, "O93": 2.221, "O188": 2.265}}, {"atom": "Ga3", "bonds_angstrom": {"O110": 1.825, "O130": 1.863, "O67": 1.884, "O204": 1.915}, "bond_angles_degrees": [99.5, 104.8, 108.0, 111.7, 114.4, 116.7]}, {"atom": "Zn61", "bonds_angstrom": {"O90": 1.953, "O259": 1.978, "O130": 1.984, "O134": 2.269}, "bond_angles_degrees": [75.6, 86.3, 104.3, 114.9, 133.0, 146.2]}, {"atom": "Zn42", "bonds_angstrom": {"O198": 1.853, "O259": 1.995, "O188": 2.058, "O253": 2.172}, "bond_angles_degrees": [78.3, 78.6, 86.2, 103.6, 106.5, 169.7]}, {"atom": "O110", "bonds_angstrom": {"Ga3": 1.825, "Zn43": 1.993, "Zn25": 1.995}, "bond_angles_degrees": [104.5, 122.6, 125.3]}]}, "near_atoms_in_HSE06_angstrom": {"start": {"H265": [0.09, 0.02, 0.58], "H264": [-0.44, 0.05, -1.16], "O110": [-0.28, -0.28, 1.43], "Zn51": [0.19, 1.42, -1.8], "Ga3": [-2.01, -0.93, 0.87], "Zn25": [1.33, -1.64, 2.12], "O130": [-1.86, -2.12, -0.52], "O93": [-1.32, 2.74, -0.13], "O252": [1.71, 2.2, -0.58], "Zn43": [-0.02, 1.39, 2.86], "Zn61": [-0.9, -1.39, -2.12], "Zn60": [2.92, 0.99, 0.31], "O204": [-3.09, 0.56, 0.49], "O223": [3.15, -0.44, -1.32], "Zn52": [0.45, 3.47, 0.25], "O90": [0.81, -2.08, -2.74], "Zn58": [2.06, -0.59, -3.01], "O197": [1.51, 1.29, -3.3], "O79": [-2.0, 1.78, 2.79], "Zn27": [1.58, -3.27, -1.39], "O188": [-0.95, 0.99, -3.85], "O67": [-2.94, -1.73, 2.25], "O226": [-0.15, 3.29, -2.58], "O259": [-2.34, -1.09, -3.43], "Zn42": [-2.91, 0.78, -3.22], "Zn38": [-2.0, 3.33, -1.95], "O134": [0.13, -4.47, -1.5], "In18": [2.65, 2.83, -2.53], "Zn55": [-3.85, -2.49, -0.96], "O198": [-3.57, 2.35, -2.53], "Hf148": [0.23, 2.54, -4.62], "Hf180": [-1.3, -0.42, -5.23], "O253": [-3.14, 0.82, -5.34], "O244": [-5.23, -0.46, -3.52]}, "top, those over 0.1 Å from the start": {"H265": [0.0, 0.0, 0.0], "H264": [0.04, -0.01, -0.87], "Zn51": [0.17, 1.56, -1.71], "Zn25": [1.21, -1.57, 2.03], "O93": [-1.26, 2.63, -0.23], "O252": [1.77, 2.31, -0.57], "Zn43": [-0.02, 1.28, 2.73], "Zn61": [-0.99, -1.9, -2.21], "O197": [1.47, 1.33, -3.21], "O188": [-0.95, 1.01, -3.71], "O226": [-0.16, 3.4, -2.59], "O134": [-0.08, -4.25, -1.6]}, "end, those over 0.1 Å from the start": {"H265": [0.11, -0.04, -0.4], "H264": [0.23, -0.25, -1.13], "O110": [-0.32, -0.33, 1.56], "Zn51": [0.12, 1.63, -1.77], "Ga3": [-1.94, -0.92, 0.95], "Zn25": [1.17, -1.57, 2.02], "O93": [-1.25, 2.57, -0.29], "Zn43": [-0.04, 1.25, 2.74], "Zn61": [-1.02, -2.12, -2.24], "O197": [1.46, 1.35, -3.22], "O79": [-1.98, 1.9, 2.72], "O188": [-0.96, 1.04, -3.67], "O226": [-0.17, 3.46, -2.61], "Zn38": [-2.05, 3.38, -2.05], "O134": [-0.19, -4.15, -1.65], "Hf180": [-1.23, -0.34, -5.18]}}, "other_routes_in_r²SCAN": ["Its top lies 0.17 eV over the given one's."], "run_times": ["r²SCAN relaxation in our DFT code (263 atoms): 108 s on 16 vCPUs (AMD EPYC).", "r²SCAN single point with a search for lower states in our DFT code, 4 runs (263 to 264 atoms): 172 to 236 s each on 32 vCPUs (AMD EPYC).", "sketches of the reaction's routes from a model of springs: 5 s on 2 vCPUs (AMD EPYC).", "searches for saddles and their ends with a learned potential, and not DFT (264 atoms): 42 s on one shared H100.", "r²SCAN single point in our DFT code, 4 runs (264 atoms): 70 to 122 s each on 16 vCPUs (AMD EPYC, Intel Xeon).", "r²SCAN relaxation of a reaction's end in our DFT code, 8 runs (264 atoms): 203 to 655 s each on 16 vCPUs (AMD EPYC, Intel Xeon).", "r²SCAN elastic band in our DFT code, 2 runs (264 atoms): 604 to 1,770 s each on 32 vCPUs (AMD EPYC, Intel Xeon).", "HSE06 relaxation in our DFT code (263 atoms): 42 s on one H200.", "HSE06 single point with a search for lower states in our DFT code (263 atoms): 1,211 s on 32 vCPUs (AMD EPYC).", "HSE06 relaxation of a reaction's end in our DFT code, 2 runs (264 atoms): 23 to 24 s each on one H200.", "HSE06 elastic band in our DFT code (264 atoms): 120 s on one H200.", "HSE06 single point with a search for lower states in our DFT code, 3 runs (264 atoms): 60 to 74 s each on one H200.", "HISS single point with a search for lower states in our DFT code, 3 runs (264 atoms): 79 to 114 s each on one H200.", "HISS single point with a search for lower states in our DFT code (263 atoms): 1,617 s on 32 vCPUs (AMD EPYC).", "r²SCAN displacements of hydrogen in our DFT code, 3 runs (264 atoms): 402 to 722 s each on 16 vCPUs (AMD EPYC, Intel Xeon)."]}